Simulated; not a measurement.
{"formula": "C11H8BrNO3", "space_group": "P-1", "property": "relaxed structure and formation energy", "method": {"name": "r²SCAN+rVV10", "program": "dft", "known_error": "On molecular and organic crystals with hydrogen in our tests, none with a Hubbard U, it put 14 formation energies 0.1 eV per atom below their measured enthalpies, and made volumes 5% too small, on average. Its competing phases and elements may have used any of our builds. Put on one zero, their energies agreed within 0.13 meV per atom in nine of ten, but about one magnetic run in fifty ended in another state."}, "notes": ["The hull is built from a list of measured and predicted phases of these elements, in the same method. Most of those were relaxed by a learned potential and then loosely by DFT, which in a few left the potential's cell as it was.", "The formation energy leaves out zero-point energy, which matters with so much hydrogen.", "The cohesive energy is relative to free atoms, and not to free molecules.", "An organic compound can lie far above the hull and still keep, since its bonds change only over high barriers.", "The groups are judged by their atoms' distances, and leave out bonds to metals.", "A label such as C1 counts that element's sites, in the structure's order.", "The formation energy is relative to graphite, H₂ molecules, O₂ molecules, N₂ molecules and solid Br₂.", "Our list of phases has no other structure of this formula, so none was compared."], "caution": "Some of these results are doubtful; see the notes after them.", "values": {"formation_energy_eV_per_atom": -0.148, "energy_above_hull_meV_per_atom": 356, "cohesive_energy_eV_per_atom": 5.08, "band_gap_eV": 1.57, "gap_is_direct": false, "least_direct_gap_eV": 1.58, "density_g_per_cm3": 1.84, "volume_Å3_per_atom": 10.62, "magnetic_order": "none", "covalent_groups_of_non_metals_per_formula_unit": {"C11H8BrNO3": 1}, "dimensions_of_bonding": 0, "is_polar": false, "nearest_neighbours_Å": {"C–H": 1.08, "C–N": 1.16, "C–O": 1.21, "C–C": 1.35, "C–Br": 1.96}, "neighbours": {"C1 and C3": "3 C at 1.38 to 1.49 Å", "C2, C4, C8 and C10": "1 H at 1.08 to 1.09 Å and 2 C at 1.35 to 1.47 Å (C–C–C 120 to 122°)", "C5": "2 O at 1.21 and 1.34 Å (125° apart) and 1 C at 1.49 Å", "C6": "1 O at 1.23 Å and 2 C at 1.46 and 1.47 Å", "C7": "1 N at 1.16 Å and 1 C at 1.42 Å (N–C–C 176°)", "C9": "2 H at 1.09 Å (110° apart), 1 O at 1.45 Å and 1 C at 1.51 Å (O–C–C 106°)", "C11": "2 H at 1.09 Å (110° apart), 1 C at 1.51 Å and 1 Br at 1.96 Å (C–C–Br 107°)", "H1, H2, H3, H4, H5, H6, H7 and H8": "1 C at 1.08 to 1.09 Å", "O1": "2 C at 1.34 and 1.45 Å (118° apart)", "O2 and O3": "1 C at 1.21 to 1.23 Å", "N": "1 C at 1.16 Å", "Br": "1 C at 1.96 Å"}, "lowest_mixture_of_other_formulas": [{"formula": "C", "share_of_atoms": 0.438}, {"formula": "H2O", "space_group": "R-3", "share_of_atoms": 0.25, "formation_energy_eV_per_atom": -1.067, "structure_is_from": "the Materials Project"}, {"formula": "NH4Br", "space_group": "P-43m", "share_of_atoms": 0.25, "formation_energy_eV_per_atom": -0.6, "structure_is_from": "the Materials Project"}, {"formula": "CO2", "space_group": "Pa-3", "share_of_atoms": 0.062, "formation_energy_eV_per_atom": -1.384, "structure_is_from": "the Materials Project"}], "energy_above_that_mixture_meV_per_atom": 356}, "measured": ["Measured at 93 K: a = 4.108 Å, b = 11.388 Å, c = 11.496 Å, α = 93.34°, β = 94.58° and γ = 90.96° (Itoh et al., Chemistry Letters, 2006; COD 8000134). The relaxed volume is 4.8% smaller. In the measured cell, the relaxed fractional coordinates put every atom but H within 0.05 Å of its measured place, and every H within 0.36 Å. A measured place of H is often rough, above all where it was found with X-rays, which hardly see H and put it too near the atom that it is bonded to.", "Measured: volume 11.15 Å³/atom (93 K, diffraction)."], "structure": {"cell": {"a": 4.003, "b": 11.311, "c": 11.329, "alpha": 93.24, "beta": 95.74, "gamma": 90.49}, "sites": [["C", "2i", 0.025, 0.0828, 0.2111], ["C", "2i", 0.027, 0.5917, 0.751], ["C", "2i", 0.046, 0.2016, 0.1899], ["C", "2i", 0.0743, 0.7067, 0.7315], ["C", "2i", 0.1426, 0.9682, 0.6916], ["C", "2i", 0.1446, 0.4452, 0.1483], ["C", "2i", 0.1874, 0.9981, 0.1405], ["C", "2i", 0.2081, 0.2363, 0.0882], ["C", "2i", 0.229, 0.1525, 0.6044], ["C", "2i", 0.2543, 0.351, 0.0676], ["C", "2i", 0.3662, 0.2614, 0.6768], ["H", "2i", -0.0385, 0.8245, 0.4659], ["H", "2i", 0.111, 0.5223, 0.6915], ["H", "2i", 0.1736, 0.3096, 0.7203], ["H", "2i", 0.1999, 0.7322, 0.6566], ["H", "2i", 0.2978, 0.1676, 0.0291], ["H", "2i", 0.3812, 0.3775, -0.0073], ["H", "2i", 0.4244, 0.101, 0.5663], ["H", "2i", 0.4226, 0.7566, 0.2591], ["O", "2i", 0.062, 0.0823, 0.6844], ["O", "2i", 0.198, 0.5507, 0.1341], ["O", "2i", 0.329, 0.9162, 0.6291], ["N", "2i", 0.3298, 0.9267, 0.0889], ["Br", "2i", 0.4693, 0.6316, 0.435]], "relaxed_in": "r²SCAN+rVV10", "before_relaxation": {"source": "a measured one from the Crystallography Open Database", "space_group": "P-1", "cell": {"a": 4.108, "b": 11.388, "c": 11.496, "alpha": 93.34, "beta": 94.58, "gamma": 90.96}, "sites": [["C", "2i", 0.024, 0.0836, 0.2139], ["C", "2i", 0.027, 0.5934, 0.7498], ["C", "2i", 0.049, 0.1998, 0.1927], ["C", "2i", 0.075, 0.7082, 0.73], ["C", "2i", 0.142, 0.9684, 0.6913], ["C", "2i", 0.144, 0.4435, 0.15], ["C", "2i", 0.188, 0.9965, 0.1412], ["C", "2i", 0.217, 0.2365, 0.0907], ["C", "2i", 0.236, 0.1522, 0.6053], ["C", "2i", 0.261, 0.3493, 0.0707], ["C", "2i", 0.364, 0.2624, 0.675], ["H", "2i", 0.0193, 0.8384, 0.4498], ["H", "2i", 0.0733, 0.5245, 0.6971], ["H", "2i", 0.1955, 0.3047, 0.7115], ["H", "2i", 0.2173, 0.7334, 0.6663], ["H", "2i", 0.2615, 0.1693, 0.04], ["H", "2i", 0.3985, 0.3723, 0.0028], ["H", "2i", 0.419, 0.1086, 0.5573], ["H", "2i", 0.4383, 0.7533, 0.2706], ["O", "2i", 0.069, 0.0828, 0.6859], ["O", "2i", 0.194, 0.5482, 0.135], ["O", "2i", 0.319, 0.9176, 0.629], ["N", "2i", 0.325, 0.9272, 0.0885], ["Br", "2i", 0.4697, 0.6325, 0.434]]}}, "notes_on_the_results": {"notes": ["DFT reaches this structure both by itself and after a learned potential has taken the relaxation's first steps. No distortion of lower symmetry was looked for, except any that an order of spins or orbitals brings, so the crystal may be unstable against one.", "The strongest bonds, judged by their lengths, form separate C₁₁H₈O₃NBr groups, and the shortest contact between those is H–N at 2.33 Å. Between atoms other than H it is C–O at 3.00 Å.", "No moments survive from a start with parallel spins.", "The band gap is indirect, from the zone-boundary point k = (0, 0.5, −0.5) to the zone-boundary point k = (0.5, 0.5, −0.5). The least direct gap lies at the zone-boundary point k = (0.5, 0.5, −0.5). Here k is in the reciprocal axes of the conventional cell.", "In our tests on crystals of molecules, so narrow a gap in r²SCAN+rVV10 was typically 25 to 40% narrower than HSE06's, which may itself be too narrow."]}, "run_times": {"relaxation_and_ground_state": ["The learned potential PET-MAD, first guess at the structure, which DFT may not use (48 atoms): 38 s on 4 vCPUs (AMD EPYC).", "r²SCAN+rVV10 single point, 2 runs (48 atoms, spin-polarised): 11 s (16 k-points) and 21 s (20 k-points) on 16 vCPUs.", "r²SCAN+rVV10 relaxation, 4 runs (48 atoms): from 15 s (20 k-points, 2 steps) to 53 s (16 k-points, 15 steps) on 16 vCPUs, summing to 2.1 min.", "r²SCAN+rVV10 single point with band energies, 2 runs (48 atoms, 20 k-points): 30 s (bands at 68 k-points) and 36 s (bands at 92 k-points) on 16 vCPUs (Intel Xeon).", "Together these used 63 vCPU-minutes."]}}